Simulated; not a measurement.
{"formula": "NaBaScBr6", "space_group": "P-31c", "property": "effective masses", "method": {"name": "r²SCAN+rVV10 without spin–orbit coupling or phonons, as the bare bands' conductivity masses, averaged over each edge's carriers at 300 K", "program": "The DFT code and BoltzTraP2 26.3.1"}, "notes": ["A carrier's mass is the harmonic mean over directions.", "The distance to the next band is the least at one k-point, among the states within 0.1 eV of the edge.", "Coordinates of k are in the reciprocal axes of the conventional cell.", "The remaining notes are on the crystal's structure and ground state.", "The gap of a halide in r²SCAN+rVV10 is typically 25 to 35% too narrow, by our tests."], "caution": "Some of these results are doubtful; see the notes after them.", "values": {"electron_mass_mₑ": 15, "electron_masses_by_direction_mₑ": {"in the ab plane": 16, "along c": 13}, "electron_density_of_states_mass_mₑ": 19, "effective_density_of_conduction_states_at_300_K_per_cm3": 2e+21, "conduction_bottom_at": "M", "distance_to_the_next_conduction_band_eV": 0.0, "hole_mass_mₑ": 4.7, "hole_masses_by_direction_mₑ": {"in the ab plane": 12, "along c": 2.1}, "hole_density_of_states_mass_mₑ": 10, "effective_density_of_valence_states_at_300_K_per_cm3": 8.3e+20, "valence_top_at": "near k = (0.17, 0.17, 0)", "distance_to_the_next_valence_band_eV": 0.0}, "structure": {"cell": {"a": 7.239, "c": 13.366}, "sites": [["Na", "2c", "1/3", "2/3", 0.25], ["Ba", "2b", 0, 0, 0], ["Sc", "2d", "2/3", "1/3", 0.25], ["Br", "12i", 0.0256, 0.3793, 0.6343]], "relaxed_in": "r²SCAN+rVV10", "starting_structure": "a calculated one from the Alexandria database"}, "ground_state": {"method": "r²SCAN+rVV10", "program": "dft", "energy_above_hull_meV_per_atom": 55, "magnetic_order": "none"}, "notes_on_the_results": {"notes": ["With spin–orbit coupling the valence top is at Γ, so the holes' masses may differ from these."], "on_the_method": {"known_error": "We have no test on bands as narrow as its electrons' and holes', whose masses depend strongly on the functional, and whose real carriers often hop as small polarons."}}, "run_times": {"this_property": ["r²SCAN+rVV10 single point with band energies, 5 runs (18 atoms, 32 k-points): from 12 s (bands at 17 k-points) to 50 s (bands at 320 k-points) on 16 vCPUs (Intel Xeon), summing to 2.7 min.", "r²SCAN+rVV10 single point with band energies (18 atoms, 32 k-points, bands at 1 k-point): 14 s on 4 vCPUs (Intel Xeon).", "BoltzTraP2, band interpolation and Boltzmann transport (18 atoms, 18 bands, 353 irreducible k-points): 5 s on 4 vCPUs (AMD EPYC).", "Together these used 44 vCPU-minutes."]}}